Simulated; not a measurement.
{"formula": "SrHfV2O8", "space_group": "C2/m", "property": "relaxed structure and formation energy", "method": {"name": "r²SCAN", "program": "dft", "known_error": "On oxides and halides in our tests, it missed measured formation enthalpies by 0.07 eV per atom and volumes by 1% on average. Its competing phases and elements may have used any of our builds. Put on one zero, their energies agreed within 0.13 meV per atom in nine of ten, but about one magnetic run in fifty ended in another state."}, "notes": ["The values with spin–orbit coupling rest on a further run, with no atom moved. All the others leave it out.", "The hull is built from a list of measured and predicted phases of these elements, in the same method. Most of those were relaxed by a learned potential and then loosely by DFT, which in a few left the potential's cell as it was.", "In our tests the cohesive energies of 22 transition metals missed by 0.4 eV per atom on average, and a compound carries its elements' errors in proportion.", "A label such as O1 counts that element's sites, in the structure's order.", "Through its 6 O, Sr shares edges with 2 Hf, and corners with 6 V. Through its 6 O, Hf shares edges with 2 Sr, and corners with 6 V. Through its 4 O, V shares corners with 3 Sr and 3 Hf.", "The formation energy is relative to fcc Sr (ferromagnetic in r²SCAN, unlike the real metal; the moments lower that metal by about 8 meV per Sr atom), hcp Hf, bcc V and O₂ molecules.", "Our list of phases has no other structure of this formula, so none was compared.", "In our tests on thirteen oxides of pentavalent V, the gap in r²SCAN was from 13% narrower than the measured one to 30% wider, and more often wider."], "caution": "Some of these results are doubtful; see the notes after them.", "values": {"formation_energy_eV_per_atom": -3.08, "energy_above_hull_meV_per_atom": 1, "cohesive_energy_eV_per_atom": 6.43, "band_gap_eV": 3.47, "gap_is_direct": false, "least_direct_gap_eV": 3.56, "density_g_per_cm3": 4.48, "volume_Å3_per_atom": 15.32, "magnetic_order": "none", "formation_energy_with_spin_orbit_eV_per_atom": -3.079, "band_gap_with_spin_orbit_eV": 3.47, "least_direct_gap_with_spin_orbit_eV": 3.56, "dimensions_of_bonding": 3, "is_polar": false, "nearest_neighbours_Å": {"V–O": 1.64, "Hf–O": 2.05, "Sr–O": 2.57}, "neighbours": {"Sr": "6 O (4 at 2.57 and 2 at 2.58 Å) [4 more O at 3.45 Å]", "Hf": "6 O (2 at 2.05 and 4 at 2.08 Å) [HfO₆ octahedron, angles 85 to 95°]", "V": "4 O (1 at 1.64, 1 at 1.69 and 2 at 1.75 Å) [VO₄ tetrahedron]", "O1": "1 V at 1.69 Å and 1 Hf at 2.05 Å (V–O–Hf 145°)", "O2": "1 V at 1.64 Å and 1 Sr at 2.58 Å", "O3": "1 V at 1.75 Å, 1 Hf at 2.08 Å (V–O–Hf 133°) and 1 Sr at 2.57 Å"}, "shortest_distances_of_other_pairs_Å": {"Hf–V": 3.53, "Sr–Hf": 3.67, "Sr–V": 3.68}, "lowest_mixture_of_other_formulas": [{"formula": "Sr2V2O7", "space_group": "P-1", "share_of_atoms": 0.458, "formation_energy_eV_per_atom": -3.033, "structure_is_from": "the Materials Project"}, {"formula": "HfV2O7", "space_group": "Pa-3", "share_of_atoms": 0.417, "formation_energy_eV_per_atom": -2.916, "structure_is_from": "the Materials Project"}, {"formula": "HfO2", "space_group": "P2_1/c", "share_of_atoms": 0.125, "formation_energy_eV_per_atom": -3.802, "structure_is_from": "the Materials Project"}], "energy_above_that_mixture_meV_per_atom": 1}, "structure": {"cell": {"a": 8.736, "b": 5.731, "c": 7.344, "beta": 91.18}, "sites": [["Sr", "2a", 0, 0, 0], ["Hf", "2c", 0, 0, 0.5], ["V", "4i", 0.366, 0, 0.7265], ["O", "4i", 0.2307, 0, 0.5578], ["O", "4i", 0.2875, 0, 0.9281], ["O", "8j", 0.025, 0.2449, 0.293]], "relaxed_in": "r²SCAN", "before_relaxation": {"source": "a calculated one, made by putting other elements into a structure from the Materials Project or the Crystallography Open Database and relaxing it with the learned potential PET-OMat", "space_group": "C2/m", "cell": {"a": 8.965, "b": 5.806, "c": 7.4, "beta": 90.29}, "sites": [["Sr", "2a", 0, 0, 0], ["Hf", "2c", 0, 0, 0.5], ["V", "4i", 0.3606, 0, 0.727], ["O", "4i", 0.2236, 0, 0.5621], ["O", "4i", 0.2829, 0, 0.9328], ["O", "8j", 0.0313, 0.2429, 0.2944]]}}, "notes_on_the_results": {"notes": ["A learned potential took the relaxation's first steps, and DFT finished it. Its relaxation looked for no distortion of lower symmetry, except any that an order of spins or orbitals brings. A separate calculation of its harmonic phonons, in the same method, gave an imaginary mode. That may mean that the crystal would distort at 0 K. These values are for the structure as given.", "No moments survive from a start with parallel spins.", "The band gap is indirect, from the zone-boundary point k = (0, 0, 0.5) to Γ. The least direct gap lies at a point near k = (0.04, 0, −0.34). Here k is in the reciprocal axes of the conventional cell."]}, "run_times": {"relaxation_and_ground_state": ["r²SCAN single point, 3 runs (12 atoms): from 7 s (36 k-points) to 14 s (245 k-points) on 4 vCPUs (AMD EPYC), summing to 33 s.", "r²SCAN relaxation (12 atoms, 48 k-points, 7 steps): 12 s on 4 vCPUs (AMD EPYC).", "r²SCAN single point with band energies (12 atoms, 48 k-points, bands at 104 k-points): 8 s on 16 vCPUs (AMD EPYC).", "r²SCAN single point with band energies, 2 runs (12 atoms, 48 k-points): 8 s (bands at 33 k-points) and 8 s (bands at 10 k-points) on 4 vCPUs (AMD EPYC).", "r²SCAN+SOC single point with band energies (12 atoms, 36 k-points, bands at 11 k-points): 8 s on 16 vCPUs (AMD EPYC).", "Together these used 8.3 vCPU-minutes."]}}